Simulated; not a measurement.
{"formula": "Pr2Mn3Cu9As7", "space_group": "P-6", "property": "magnetic moments under pressure", "method": {"name": "r²SCAN, from cells of slightly less and more volume with the shape and atoms relaxed, at 0 K", "program": "our DFT code", "known_error": "In our tests of r²SCAN on three strongly magnetic metals, the net moment's fall with pressure was within 12% of the measured one in two of them, but three times too small in YFe₂, and in 29 crystals whose d ln m/d ln V was 1 or more, another meta-GGA found no magnetic order in half, and typically differed by a factor of two in the rest; none of those tests used our PAW files with 4f in the core."}, "notes": ["The remaining notes are on the crystal's structure and ground state.", "Pr is calculated as trivalent, with its 4f electrons held in the core, so their moment and levels are left out. Its PAW file is pslibrary's, regenerated with an added f projector that was set by agreement with VASP.", "A non-collinear magnetic order, of which none was calculated, may be lower.", "r²SCAN can give a metal moments that are too large, or that the real one lacks, and can choose the wrong order."], "caution": "The crystal's structure or ground state is in some doubt; see the notes after the results.", "structure": {"cell": {"a": 9.897, "c": 3.992}, "sites": [["Pr", "1a", 0, 0, 0], ["Pr", "1d", "1/3", "2/3", 0.5], ["Mn", "3j", 0.4469, 0.2123, 0], ["Cu", "3j", 0.0875, 0.7073, 0], ["Cu", "3k", 0.0377, 0.283, 0.5], ["Cu", "3k", 0.5056, 0.4556, 0.5], ["As", "1f", "2/3", "1/3", 0.5], ["As", "3j", 0.0801, 0.4495, 0], ["As", "3k", 0.2493, 0.2141, 0.5]], "relaxed_in": "r²SCAN", "starting_structure": "a measured one from the Crystallography Open Database"}, "values": {"log_moment_slope_with_log_volume": 0.33, "hydrostatic_bulk_modulus_GPa": 102}, "ground_state": {"method": "r²SCAN", "program": "our DFT code", "energy_above_hull_meV_per_atom": 31, "magnetic_order_without_4f_moments": "ferrimagnetic", "kind_of_order_is_decided_in_this_method": false}, "notes_on_the_results": {"notes": ["With 2% less and more volume (steps of 0.02 in ln V), and the shape and atoms relaxed, in the same magnetic order, the pressure changes by +2.14 and −1.95 GPa, which is a bulk modulus of 102 GPa. Each 1% of volume changes a by 0.35% and c by 0.31%.", "The integral of the spin density's size, which is 0.67 μB per atom, changes by −0.68% when squeezed and by +0.63% when stretched, so d ln m/d ln V is 0.33. The net moment changes by −0.022 and +0.021 μB per formula unit.", "The remaining notes are on the crystal's structure and ground state.", "The magnetic order is undecided, since the lowest states are too close to rank with confidence.", "In its magnetic order, a distortion shifts atoms by up to 0.03 Å, which is averaged out in the structure that is given."]}, "run_times": {"this_property": ["Our DFT code, r²SCAN relaxation in a fixed cell, 7 runs (21 atoms, 270 k-points, spin-polarised): from 4.7 min (3 steps) to 9.6 min (5 steps) on 16 vCPUs (Intel Xeon), summing to 44 min."]}}